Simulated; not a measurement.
{"formula": "ZnPtPuO6", "space_group": "P-31c", "property": "magnetic ordering temperature, exchange couplings and magnons", "method": {"name": "r²SCAN linear response, with a classical Monte Carlo", "program": "The DFT code and UppASD 6.0.2", "known_error": "Our tests had too few crystals with such spins to give its error."}, "notes": ["The spins are turned slightly, with all the electrons free to relax, and the energy is mapped on E = −Σ J e·e over pairs of unit vectors, so a positive J favours parallel spins.", "The response is on a k-mesh of 196 points, with 192 empty bands and a smearing of 0.05 eV.", "The Curie–Weiss temperature is much rougher than an ordering temperature, and can have the wrong sign where couplings compete.", "With the same couplings, quantum spins S would have mean-field and Curie–Weiss temperatures (S + 1)/S times as large as these classical ones.", "The remaining notes are on the crystal's structure and ground state.", "A partly filled 5f shell has several states in r²SCAN, and a calculation can end in one that is up to 0.1 eV per atom above the lowest, with another gap and another ranking of the magnetic orders.", "r²SCAN puts the filled 5f levels of plutonium too high and the empty ones too low, so the real gap may be much wider than r²SCAN's, as it was by 1.5 to 2 eV in our tests of three dioxides.", "The ground state's two gaps alone don't show whether spin–orbit coupling has inverted the bands.", "With spin–orbit coupling a gap in r²SCAN is usually too narrow, unless the bands are inverted, so it needn't be nearer the real one than the gap without.", "r²SCAN can choose the wrong magnetic order, or give one to a crystal that really has none."], "caution": "Some of these results are doubtful; see the notes after them.", "values": {"neel_temperature_K": null}, "structure": {"cell": {"a": 5.208, "c": 9.086}, "sites": [["Zn", "2b", 0, 0, 0], ["Pt", "2c", "1/3", "2/3", 0.25], ["Pu", "2d", "2/3", "1/3", 0.25], ["O", "12i", 0.0107, 0.3442, 0.1284]], "relaxed_in": "r²SCAN", "starting_structure": "a calculated one from the Alexandria database"}, "ground_state": {"method": "r²SCAN", "program": "dft", "energy_above_hull_meV_per_atom": 117, "magnetic_order": "antiferromagnetic"}, "notes_on_the_results": {"notes": ["Because of the f moments of Pu, none of the figures below is given as a value.", "In this calculation it is an insulator. Its spins are Pu 2.00 μB, with what they induce around them. Spin–orbit coupling is left out, and the functional describes the f moments of Pu badly, so what follows may be far from the truth.", "The chief couplings in meV, each with the first atom's number of such neighbours and how their spins lie: Pu–Pu +0.81 (6 at 5.21 Å, parallel), −0.29 (6 at 5.45 Å, opposed), +0.02 (6 at 9.02 Å, parallel).", "All of one atom's couplings add up to: Pu +6.68 meV. In such a sum each counts as positive where it favours this order. The model fades them out between 7 and 14 Å, and each sum is of the faded ones, though the chief couplings are given whole. In the model, parallel spins lie 1.7 meV per spin above this order, with the structure held.", "In the model this order is stable against every small turn, so no spiral, canting or other order lies lower.", "In a classical Monte Carlo (UppASD) it orders at 20 K, against 26 K in mean field. The Curie–Weiss temperature is +12 K for these classical spins.", "Magnons, by UppASD's linear spin-wave theory without anisotropy: their band is 9.0 meV wide, and long waves travel at 1.7 km/s in the fastest direction and 1.2 in the slowest.", "In our tests this response put near neighbours' couplings up to about 4 meV too far in favour of the order that it started from. With couplings as weak as these, that can decide whether the order is stable, and raise its temperature and its magnons' energies and speeds.", "The remaining notes are on the crystal's structure and ground state.", "The ground state's moments on plutonium are the spins alone, without the orbital moments that spin–orbit coupling brings. The real moments on plutonium, and their order, may be quite different, or they may vanish."]}, "run_times": {"this_property": ["r²SCAN single point (18 atoms, 75 k-points, spin-polarised, light settings): 71 s on 4 vCPUs (Intel Xeon).", "r²SCAN single point with exchange couplings (18 atoms, 196 k-points, spin-polarised): 9.8 min on 16 vCPUs (Intel Xeon).", "UppASD, classical Heisenberg Monte Carlo temperature scan with the model's ground state and spin waves (2 spins and 128 couplings per cell, supercells of some thousands of spins): 24 s on 16 vCPUs (AMD EPYC).", "Together these used 2.8 vCPU-hours."]}}